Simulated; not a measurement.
{"formula": "Mg3ZnO4", "space_group": "Cm", "property": "barrier to an ion's migration", "of": {"ion": "Mg", "charge": 2, "mechanism": "interstitial", "path": "the easiest"}, "method": {"name": "r²SCAN in a supercell, on paths from nudged elastic bands in the learned potential PET-MAD", "program": "The DFT code, with UPET 0.3.1 and ASE 3.30 for the paths", "known_error": "For insulators' own interstitials we have compared only four barriers with measurements, and plain r²SCAN was 0.2 to 0.4 eV too low for F in three fluorites, and 0.06 for Ag in AgBr."}, "notes": ["The barrier is the least energy, above the lowest form of one isolated interstitial, at which the hops that were found join into an endless path. The energy to make the interstitial, its binding to other defects, and zero-point motion are left out.", "The supercell has 64 atoms and repeats every 8.7 Å, with the crystal's lattice held. The interstitial is made by adding Mg²⁺, against a uniform background charge, so no polaron goes with it.", "The potential's own values and the hops' lengths come from structures that the learned potential PET-MAD relaxed and DFT didn't. The potential was trained on r²SCAN, and has no notion of charge.", "Within one search, any second potential only recalculates the energies, with no atom moved, and its figures aren't given here.", "Fixed settings of the search for hops, unless a run says otherwise: BFGS relaxes the defect's forms to 0.015 eV/Å or for 150 steps, whichever comes first. A band starts with 5 to 9 images between its ends, and has springs of 1 eV/Å² and the improved tangent. FIRE moves it to 0.3 eV/Å or for 25 steps, and then, with its top image climbing and looser limits for the others, to 0.04 eV/Å or for 80 steps. A band that passes a resting place is split there. A top image that hasn't settled is then moved on its own, by BFGS. A hop is given up if its ends relax to other places, if over 0.12 eV/Å is left on its top image, or if an atom jumps over 2.2 Å between images. In a larger cell BFGS relaxes each form and saddle to 0.01 eV/Å or for 110 steps, with a saddle kept from moving along its band. Any band still running 120 minutes into the search is stopped, and so is any relaxation at 180 minutes.", "Fixed settings of DFT's correction of a hop: it takes up to 10 quasi-Newton steps, which start from the potential's force constants and move no atom over 0.2 Å. They end once the next is predicted to change the energy by under 0.02 eV, or 0.06 after the last that is allowed, and that change is added. A saddle whose first forces reach 0.15 eV/Å (rms) is also tested by a step off it, if any step is left.", "The remaining notes are on the crystal's structure and ground state.", "The gap in r²SCAN is typically 20 to 30% too narrow, by our tests."], "caution": "Some of these results are doubtful; see the notes after them.", "values": {"barrier_eV": 0.74, "path_crosses_the_crystal": "along b", "hops_calculated_in_DFT": [{"between": "form A and form C", "atoms_move_by_Å": [2.08, 2.08], "saddle_above_the_lowest_form_eV": 0.74}, {"between": "form B and form D", "atoms_move_by_Å": [2.07, 2.03], "saddle_above_the_lowest_form_eV": 0.97}, {"between": "form B and form B", "length_Å": 3.27, "direction": "along b", "saddle_above_the_lowest_form_eV": 1.27}, {"between": "form B and form C", "length_Å": 4.02, "saddle_above_the_lowest_form_eV": 1.29}], "energy_above_the_lowest_form_eV": {"form A": 0.0, "form B": 0.12, "form C": 0.27, "form D": 0.34}, "neighbours_of_the_ion_that_moves_farthest": {"at_the_limiting_saddle": "3 O at 1.87 to 2.00 Å and 2 Zn at 2.62 to 2.70 Å", "nearest_other_atom_there": "Mg at 2.60 Å", "nearest_O_there_had_they_not_moved": "1.67 to 2.06 Å"}, "by_the_learned_potential_alone": {"barrier_without_size_correction_eV": null, "energies_along_the_limiting_hop_without_size_correction_eV": [0.0, 0.46, 0.62, 0.64, 0.76, 0.58, 0.31], "limiting_hop_bows_by_Å": 0.2}}, "structure": {"cell": {"a": 11.656, "b": 3.274, "c": 5.655, "beta": 119}, "sites": [["Mg", "2a", 0, 0, 0], ["Mg", "2a", 0.2488, 0, 0.915], ["Mg", "2a", 0.498, 0, 0.5028], ["Zn", "2a", 0.7461, 0, 0.4172], ["O", "2a", 0.0554, 0, 0.723], ["O", "2a", 0.3032, 0, 0.3046], ["O", "2a", 0.5503, 0, 0.2197], ["O", "2a", 0.8053, 0, 0.8086]], "relaxed_in": "r²SCAN", "starting_structure": "an ordered model of a disordered alloy, made by putting other elements into a structure from the Materials Project or the Crystallography Open Database and relaxing it with the learned potential PET-OMat"}, "ground_state": {"method": "r²SCAN", "program": "dft", "energy_above_hull_meV_per_atom": 82, "magnetic_order": "none"}, "notes_on_the_results": {"notes": ["As the potential relaxes it in this supercell, without DFT, the interstitial can rest in several forms. Form A is at (0.67, 0.50, 0.50), with 6 O at 2.05 to 2.19 Å and 2 Zn at 2.41 Å. Form B, which is 0.22 eV higher, is at (0.41, 0.00, 0.74), with 6 O at 1.98 to 2.29 Å and 2 Zn at 2.65 Å. Form C, which is 0.31 eV higher, is at (0.67, 0.00, 0.01), with 6 O at 2.04 to 2.21 Å and 1 Zn at 2.40 Å. Form D, which is 0.42 eV higher, is at (0.91, 0.00, 0.25), with 6 O at 2.01 to 2.20 Å and 1 Zn at 2.68 Å.", "The barrier isn't corrected for the strain between the defect and its periodic copies, which is often worth 0.1 eV. The potential's correction, from a cell of 320 atoms (16.6 Å), wasn't applied, since its energies, on structures that it relaxed and DFT didn't, shift there against each other by up to 0.82 eV, which is more than strain would explain, so the cell's size may matter more than usual. By a sum over point charges, the charge's interaction with its copies makes the barrier too high by about 0.6 eV divided by the static permittivity, which wasn't calculated.", "On the potential's interstitial and saddle, r²SCAN found forces of 0.15 eV/Å (rms). Relaxing them in r²SCAN moved atoms by up to 0.06 Å. That took 1 step for the interstitial and 1 step for the saddle.", "No barrier is given for all three directions, since DFT moves the saddle's atoms so far from the learned potential's places that it may be another one.", "The potential's own barrier has no value, since the interstitial's forms shift against each other by 0.15 eV between supercells of 64 and 320 atoms. Taken as they stand, its energies give 0.76 eV in this supercell.", "The search follows a limited number of forms and hops, and can miss a lower path. Of 40 candidate hops, 31 were followed to a saddle.", "The remaining notes are on the crystal's structure and ground state.", "Another structure of this formula, one from the Materials Project in space group Pm-3m, lies 60 meV per atom below the crystal."]}, "run_times": {"this_property": ["The learned potential PET-MAD, relaxations and nudged elastic bands for an interstitial's hops (65 atoms, at least 31 paths, minima and saddles relaxed again with 321 atoms): 67 min on 16 vCPUs (AMD EPYC).", "The learned potential PET-MAD, finite-difference Hessian to precondition DFT's steps, 8 runs (65 atoms): 35 to 51 s each on 4 vCPUs, summing to 5.7 min.", "r²SCAN single point, 29 runs (65 atoms, 1 k-point, charged cell): 13 to 17 s each on 4 vCPUs (AMD EPYC), summing to 7.1 min.", "Together these used 19 vCPU-hours."]}}